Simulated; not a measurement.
{"formula": "CuMg2V2O8", "space_group": "P2_1/c", "property": "refractive index and optical absorption", "method": {"name": "r²SCAN by independent particles, moved to HSE06's gap, without excitons, local fields, phonons or spin–orbit coupling", "program": "dft", "known_error": "We have no test on magnets, and in our tests on 54 other crystals with direct gaps over 1.2 eV, it missed the refractive index measured below the gap by 3% on average."}, "notes": ["The onsets share the error of HSE06's gap. In our tests on nine magnetic oxides of copper, HSE06's gap was always wider than the measured one, by 1.4 eV on average.", "Coordinates of k are in the reciprocal axes of the conventional cell.", "The remaining notes are on the crystal's structure and ground state.", "r²SCAN can choose the wrong magnetic order, or give one to a crystal that really has none."], "caution": "Some of these results are doubtful; see the notes after them.", "structure": {"cell": {"a": 6.388, "b": 8.12, "c": 6.162, "beta": 115.99}, "sites": [["Cu", "2a", 0, 0, 0], ["Mg", "4e", 0.2709, 0.2492, 0.3836], ["V", "4e", 0.2425, 0.6248, 0.1375], ["O", "4e", 0.0059, 0.2385, 0.0019], ["O", "4e", 0.225, 0.5025, 0.3571], ["O", "4e", 0.2461, 0.5029, 0.923], ["O", "4e", 0.4999, 0.2295, 0.2402]], "relaxed_in": "r²SCAN", "starting_structure": "a calculated one from the Materials Project"}, "values": {"refractive_index_at_long_wavelengths": 2.01, "electronic_permittivity": 4.02, "refractive_index_at_589_nm": 2.05, "refractive_index_at_589_nm_by_polarisation": {"at 36° from a": 1.97, "along b": 2.07, "at 10° from c": 2.11}, "birefringence_at_long_wavelengths": 0.125, "birefringence_at_589_nm": 0.139, "abbe_number": 29, "onset_of_direct_absorption_at_1_per_μm_eV": 3.83, "onset_above_band_gap_eV": 0.24, "onset_of_direct_absorption_at_10_per_μm_eV": 5.05, "direct_absorption_at_589_nm_per_μm": 0, "efficiency_of_an_ideal_solar_cell_0.5_μm_thick_by_direct_absorption_percent": 0.2}, "ground_state": {"method": "r²SCAN", "program": "dft", "energy_above_hull_meV_per_atom": 8, "magnetic_order": "ferromagnetic", "kind_of_order_is_decided_in_this_method": false}, "notes_on_the_results": {"notes": ["Every transition is moved up by 2.36 eV, which makes the least direct gap 3.78 eV, as in HSE06. The band gap in HSE06 is 3.59 eV, and without a phonon or the flip of a spin nothing is absorbed between the two.", "The transition across r²SCAN's least direct gap, at a point near k = (0.4, 0, −0.23), is forbidden or nearly so: its Kane energy 2|p|²/m is under 0.01 eV. No transition at that point up to 3.0 eV higher has a mean Kane energy of 1 eV.", "Some polarisation reaches 1 per μm at 3.81 eV, but from 4.15 to 4.48 eV none does, and only at 4.64 eV do they all. The first polarisation lies along b and the last at 53° from a, 90° apart. In between, the strongest absorption falls back to 0.00 per μm, at 4.28 eV.", "Up to 11 eV, the mean ε₂, smoothed, has peaks of 0.36 at 4.0 eV, 3.6 at 5.7 eV, 5.2 at 7.7 eV and 4.5 at 10.3 eV.", "The shift exceeds the gap that it corrects, so the strength of the absorption near the edge is uncertain. Where that absorption is strong, the index is uncertain too, even at long wavelengths. In a magnet one shift for all transitions is crude, and those within an ion's own shell, which colour many such crystals, are missing.", "A weaker band lies below the main absorption, and the onset at 1 per μm may be either's.", "The remaining notes are on the crystal's structure and ground state.", "The magnetic order is undecided, since the lowest states are too close to rank with confidence.", "Without a U, the gap in r²SCAN of a compound with moments on an open d shell can be several times too narrow."]}, "run_times": {"this_property": ["HSE06 single point with band energies (26 atoms, 32 k-points, bands at 3 k-points, spin-polarised): 70 s on 16 vCPUs (AMD EPYC).", "r²SCAN single point with independent-particle optics, 2 runs (26 atoms, 144 k-points, spin-polarised): 42 s (1 k-point for the optics, 53 empty bands) and 13 min (88 empty bands) on 16 vCPUs (AMD EPYC).", "Together these used 3.9 vCPU-hours."]}}